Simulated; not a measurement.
{"formula": "SrLaCuGaO5", "space_group": "Cm", "property": "Bader charges", "method": {"name": "r²SCAN+U (U = 3 eV on Cu), with Bader's analysis of the density", "program": "our DFT code", "known_error": "In our tests on over 100 crystals, our DFT code's and VASP's mean charges of an element differed by 0.01 e in the median, and by about 0.3 e at most, in perchlorates, where our DFT code's match a calculation with all the electrons."}, "notes": ["Sites are numbered by element in the order of the structure's list, and are given only where an element's atoms differ by 0.05 e or more.", "A Bader charge is not an oxidation state: in a salt it's usually smaller, and in an alloy it also counts how the atoms share the space.", "Our own script averages the atoms' charges, and gives any maximum of the density on a bond between two like atoms of a non-metal or metalloid to those atoms.", "The remaining notes are on the crystal's structure and ground state.", "In our tests on ten oxides and oxychlorides of divalent Cu, the gap in r²SCAN with a U missed measured ones by 0.4 eV on average, and was from 1.0 too narrow to 0.4 too wide.", "r²SCAN+U can choose the wrong magnetic order, or give one to a crystal that really has none."], "values": {"mean_charges_e": {"Sr": 1.61, "La": 2.16, "Cu": 1.14, "Ga": 1.86, "O": -1.35}, "charges_of_unlike_sites_e": {"O1": -1.4, "O2": -1.39, "O3": -1.38, "O4": -1.3, "O5": -1.3, "O6": -1.38}, "mean_basin_volumes_Å3": {"Sr": 16.0, "La": 18.5, "Cu": 8.9, "Ga": 9.4, "O": 13.9}}, "structure": {"cell": {"a": 7.701, "b": 16.458, "c": 5.346, "beta": 133.8}, "sites": [["Sr", "4b", 0, 0.14, 0], ["La", "4b", 0.0351, 0.3531, 0.0371], ["Cu", "4b", 0.0188, 0.2498, 0.5179], ["Ga", "2a", 0.0753, 0, 0.6149], ["Ga", "2a", 0.4418, 0, 0.4736], ["O", "2a", 0.1347, 0, 0.0204], ["O", "2a", 0.3875, 0, 0.7757], ["O", "4b", 0.0619, 0.3998, 0.5237], ["O", "4b", 0.2661, 0.2449, 0.0166], ["O", "4b", 0.2705, 0.2433, 0.5211], ["O", "4b", 0.4429, 0.4015, 0.4142]], "relaxed_in": "r²SCAN+U (U = 3 eV on Cu)", "starting_structure": "a calculated one from the Alexandria database"}, "ground_state": {"method": "r²SCAN+U", "program": "our DFT code", "energy_above_hull_meV_per_atom": 9, "magnetic_order": "antiferromagnetic"}, "notes_on_the_results": {"notes": ["The remaining notes are on the crystal's structure and ground state.", "Another structure of this formula, one from the Materials Project in space group Cc, lies 6 meV per atom below the crystal."]}, "run_times": {"this_property": ["Our DFT code, r²SCAN+U single point with Bader charges (18 atoms, 147 k-points, spin-polarised): 81 s on 16 vCPUs (AMD EPYC)."]}}